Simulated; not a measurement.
{"formula": "GeAsSe", "space_group": "C2/m", "property": "point defect", "of": {"defect": "Cl on Se's site"}, "method": {"name": "DD-RSH-CAM supercell at one k-point, with the atoms held where r²SCAN+rVV10 left them after a search in PBEsol, and corrected for its size", "program": "VASP 6.6.1, with our DFT code for the band gap and the permittivities, our DFT code for the step to the valence-band top, and pydefect 0.10.1 for the correction", "known_error": "Seventeen donors' levels were 0.19 eV from measured ones on average, but the six deeper than 0.1 eV were 0.4 off and the worst 1.7. Any check of this hybrid's levels against measurement, here or in the notes, used r²SCAN's step from the supercell's highest filled level to the valence-band top. None was repeated with the hybrid's own step, which is used here. That step is calculated in our DFT code, and is taken to be the same in VASP."}, "notes": ["Charges from +1 to −1 were calculated, in a supercell of 48 atoms whose images lie 10.2 Å apart. There, at one mean-value k-point, away from Γ, VASP relaxed nine defect structures with PBEsol, and then, with r²SCAN+rVV10, the best at each charge that the defect held. A relaxation stops, often at its first step in the second functional, once it is predicted to gain under 4 meV more in the first or 8 meV in the second, and that gain is counted. One that runs out of steps may have up to 50 meV left. The size correction (after Kumagai and Oba) uses a static permittivity of 8.3 to 14.9 by axis.", "Only the nearest neighbours are listed, so longer bonds may be left out."], "caution": "The crystal's structure or ground state is in some doubt; see the notes after the results.", "structure": {"cell": {"a": 11.511, "b": 3.84, "c": 6.773, "beta": 93.78}, "sites": [["Ge", "4i", 0.0514, 0, 0.2916], ["As", "4i", 0.4003, 0, 0.9192], ["Se", "4i", 0.1454, 0, 0.6151]], "relaxed_in": "r²SCAN+rVV10", "starting_structure": "a calculated one from the Alexandria database"}, "values": {"host_band_gap_eV": 1.15, "stable_charges": [1, -1], "further_charges_may_be_stable": true, "transition_levels": [{"charges": "+1/-1", "above_valence_band_eV": 0.76, "below_conduction_band_eV": 0.39}]}, "ground_state": {"method": "r²SCAN+rVV10", "program": "our DFT code", "energy_above_hull_meV_per_atom": 59, "magnetic_order": "none"}, "notes_on_the_results": {"notes": ["VASP then ran DD-RSH-CAM on three of the defect's structures and on the perfect cell, with the atoms held. Those are the states that were stable in r²SCAN or might become so, and the hybrid hasn't tested any other charge. The valence-band top is the perfect cell's highest level, moved by DD-RSH-CAM's own step from its k-point to the true top, and the gap of 1.2 eV is DD-RSH-CAM's by our DFT code. The step from the perfect cell's highest filled level to the valence-band top is 0.10 eV, by two DD-RSH-CAM runs in our DFT code on r²SCAN+rVV10's structures: the perfect supercell at its one k-point, and the crystal's own cell on a k-mesh. Having only one k-point shifts that level, usually downwards through the exact exchange, and counting the step from it cancels that error. DD-RSH-CAM's share of exact exchange falls from 100% at short range to 10% at long range, which is the inverse of the crystal's electronic permittivity, and is half way between at 0.4 Å.", "As the Fermi level rises through the gap, the defect's charge goes from +1 to −1. (+1/−1) lies 0.76 eV above the valence-band top and 0.39 eV below the conduction-band bottom. It takes more than one electron at once, but there the charge 0 lies 0.04 eV higher, so near that a negative U isn't shown.", "Counting from the valence-band top, the study from r²SCAN+rVV10's energies, in HSE06's gap of 1.1 eV, has (+1/−1) at 0.62 eV. That puts (+1/−1) 0.46 eV below HSE06's conduction-band bottom.", "At a charge of +1, it has 2 Ge at 2.40 Å, where Se had 2 Ge at 2.38 Å. At a charge of −1, it has 1 Ge at 2.21 Å, where Se had 2 Ge at 2.38 Å (of which 1 Ge is now 3.87 Å away), and one Ge atom has moved 1.5 Å away from the defect's site.", "The remaining notes are on the crystal's structure and ground state.", "The crystal lies 59 meV per atom above another structure of this formula, a measured one (COD 1524563) in space group Pnna.", "At its size, the gap in r²SCAN+rVV10 is typically 20 to 40% too narrow, by our tests, and can be under half the real one."]}, "run_times": {"this_property": ["Our DFT code, r²SCAN DFPT permittivity and Born charges with their ground state (6 atoms, 288 k-points, further k-points of its own for the field's response): 52 s on 16 vCPUs (AMD EPYC).", "Our DFT code, RPA@r²SCAN dielectric matrix at one q-point with its ground state (6 atoms, 4 k-points, 1,341 empty bands, 150 eV screening cutoff): 24 s on 16 vCPUs (AMD EPYC).", "Our DFT code, DD-RSH-CAM single point (6 atoms, 108 k-points): 51 s on 16 vCPUs (AMD EPYC).", "Our DFT code, DD-RSH-CAM's screened stand-in single point with band energies (6 atoms, 108 k-points, bands at 6 k-points): 1.9 min on 16 vCPUs (AMD EPYC).", "Our DFT code, r²SCAN single point, 2 runs (6 atoms): 5 s (60 k-points) and 12 s (288 k-points) on 4 vCPUs (AMD EPYC).", "Our DFT code, r²SCAN single point with band energies (6 atoms, 162 k-points, bands at 235 k-points): 8 s on 16 vCPUs (AMD EPYC).", "Our DFT code, r²SCAN single point with band energies, 3 runs (6 atoms): from 8 s (162 k-points, bands at 15 k-points) to 12 s (162 k-points, bands at 50 k-points) on 4 vCPUs (AMD EPYC), summing to 30 s.", "Our DFT code, HSE06 single point with band energies (6 atoms, 108 k-points, bands at 6 k-points): 99 s on 16 vCPUs (AMD EPYC).", "Our DFT code, r²SCAN DFPT Γ-point phonons, permittivity and Born charges with their ground state (6 atoms, 288 k-points, further k-points of its own for the field's response): 87 s on 16 vCPUs (AMD EPYC).", "pydefect, finite-size charge corrections, 10 runs: 2 to 3 s each on 4 vCPUs (AMD EPYC), summing to 28 s.", "Our DFT code, DD-RSH-CAM single point of the perfect supercell for the step to the valence-band top (48 atoms, 1 k-point): 31 s on 16 vCPUs (Intel Xeon).", "Our DFT code, DD-RSH-CAM single point with band edges for the step to the valence-band top (6 atoms, 140 k-points): 22 s on 16 vCPUs (Intel Xeon).", "Its runs, timed or not, include those on the perfect crystal, and the semilocal search for the defect's structures."]}}